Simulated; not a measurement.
{"formula": "Al2O3", "space_group": "Pna2_1", "property": "band gap", "method": {"name": "HSE06, without phonons or spin–orbit coupling, but for the values that name the coupling", "program": "dft"}, "notes": ["The remaining notes are on the crystal's structure and ground state.", "A real form can lie above another if it is made at high pressure or temperature. DFT can also misrank two forms, as r²SCAN puts rutile above anatase, and hcp Co above bcc."], "structure": {"cell": {"a": 4.837, "b": 8.311, "c": 8.937}, "sites": [["Al", "4a", 0.1733, 0.0305, 0], ["Al", "4a", 0.1838, 0.66, 0.0098], ["Al", "4a", 0.1862, 0.346, 0.788], ["Al", "4a", 0.1771, 0.3476, 0.2007], ["O", "4a", 0.0206, 0.8243, 0.1288], ["O", "4a", 0.0214, 0.4881, 0.6353], ["O", "4a", 0.0186, 0.1685, 0.1411], ["O", "4a", 0.1566, 0.6686, 0.3742], ["O", "4a", 0.1568, 0.999, 0.4053], ["O", "4a", 0.1566, 0.3388, 0.3996]], "relaxed_in": "r²SCAN", "starting_structure": "a measured one from the Crystallography Open Database"}, "values": {"band_gap_eV": 7.0, "gap_type": "direct", "valence_top_at": "Γ", "conduction_bottom_at": "Γ", "least_direct_gap_eV": 7.0, "band_gap_with_spin_orbit_eV": 7.0}, "measured": ["Measured on Al2O3 (phase not stated): band gap 8.7 eV.", "Measured on Al2O3 (hR10, R-3c): band gap 8.7 eV (ceramic, >99% purity).", "Measured on Al2O3 (α, corundum, R-3c): band gap 8.75 eV.", "Measured on Al2O3 (α (sapphire), R-3c): band gap 8.8 eV.", "Measured on Al2O3 (sapphire, R-3c): band gap 8.86 eV (perpendicular orientation).", "Measured on Al2O3 (corundum (alpha), R-3c): optical gap 8.8 eV (300 K, optical spectroscopy)."], "ground_state": {"method": "r²SCAN", "program": "dft", "energy_above_hull_meV_per_atom": 24, "band_gap_eV": 5.99, "magnetic_order": "none"}, "notes_on_the_results": {"notes": ["Spin–orbit coupling doesn't change the gap in r²SCAN on this structure, and so is taken not to change HSE06's.", "The remaining notes are on the crystal's structure and ground state.", "The crystal lies 24 meV per atom above another structure of this formula, a measured one (COD 2300448) in space group R-3c."], "on_the_method": {"known_error": "In our tests on 19 crystals other than halides to which it gave over 6 eV, HSE06 missed the measured gap, mostly an edge of absorption, by 0.65 eV on average, and was usually too narrow."}}, "run_times": {"this_property": ["HSE06 single point (40 atoms, 16 k-points): 72 s on 16 vCPUs (AMD EPYC).", "r²SCAN+SOC single point with band energies (40 atoms, 24 k-points, with a search for the band edges): 10 min on 16 vCPUs (AMD EPYC).", "Together these used 3.0 vCPU-hours.", "Of these, the runs added for a study of the band edges with spin–orbit coupling used 2.7 vCPU-hours."]}}